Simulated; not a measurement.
{"formula": "Nd5Ga3", "space_group": "I4/mcm", "property": "barrier to an atom's migration", "of": {"atom": "Nd", "mechanism": "vacancy", "path": "the easiest"}, "method": {"name": "a search for hops in the learned potential PET-OMat, which gave no path to be calculated in r²SCAN", "program": "UPET 0.3.1 and ASE 3.30", "known_error": "For vacancies in eight pure metals in our tests, plain r²SCAN missed measured barriers by 0.12 eV on average."}, "notes": ["Within one search, any second potential only recalculates the energies, with no atom moved, and its figures aren't given here.", "The remaining notes are on the crystal's structure and ground state.", "Nd is calculated as trivalent, with its 4f electrons held in the core, so their moment and levels are left out. Its PAW file is pslibrary's, regenerated with an added f projector that was set by agreement with VASP."], "caution": "Some of these results are doubtful; see the notes after them.", "structure": {"cell": {"a": 7.877, "c": 14.591}, "sites": [["Nd", "4c", 0, 0, 0], ["Nd", "16l", 0.1747, 0.6747, 0.1486], ["Ga", "4a", 0, 0, 0.25], ["Ga", "8h", 0.3839, 0.8839, 0]], "relaxed_in": "r²SCAN", "starting_structure": "a calculated one from the Materials Project"}, "values": {"barrier_eV": null}, "ground_state": {"method": "r²SCAN", "program": "our DFT code", "energy_above_hull_meV_per_atom": 14, "magnetic_order_without_4f_moments": "ferromagnetic", "kind_of_order_is_decided_in_this_method": false}, "notes_on_the_results": {"notes": ["No barrier is given, since the perfect crystal is unstable in the learned potential PET-OMat: relaxed from small random shifts, its atoms end up to 0.6 Å from their sites, and its energy falls by 13 meV per atom, which is too far for the search to follow hops between those sites. That rests on structures that the potential relaxed and DFT didn't.", "The remaining notes are on the crystal's structure and ground state.", "The crystal lies 14 meV per atom above another structure of this formula, one built by analogy with a form of Pr₅Ga₃, in space group P4/ncc.", "The magnetic order is undecided, since the lowest states are too close to rank with confidence. DFT often gives a metal weak moments, outside its 4f shells, that the real one lacks, so this one's may not be real. In the real crystal, ordered 4f spins can induce such weak moments, and set their order."]}, "run_times": {"this_property": ["The learned potential PET-OMat, relaxations and nudged elastic bands for a vacancy's hops, unfinished (63 atoms): 55 s on 16 vCPUs (AMD EPYC)."]}}